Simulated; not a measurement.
{"formula": "Fe6AlSi", "space_group": "P4/mmm", "property": "relaxed structure and formation energy", "method": {"name": "r²SCAN", "program": "dft", "known_error": "On magnetic metals in our tests, it missed measured formation enthalpies by 0.08 eV per atom and volumes by 2% on average. Its competing phases and elements may have used one too. Put on one zero, their energies agreed within 0.13 meV per atom in nine of ten, but about one magnetic run in fifty ended in another state."}, "notes": ["A learned potential took the relaxation's first steps, and DFT finished it. No distortion of lower symmetry was looked for, except any that an order of spins or orbitals brings, so the crystal may be unstable against one.", "The hull is built from a list of measured and predicted phases of these elements, in the same method. Most of those were relaxed by a learned potential and then loosely by DFT, which in a few left the potential's cell as it was.", "In our tests the cohesive energies of 22 transition metals missed by 0.4 eV per atom on average, and a compound carries its elements' errors in proportion.", "The states at the Fermi level are averaged over about 0.1 eV.", "A label such as Fe1 counts that element's sites, in the structure's order.", "The formation energy is relative to ferromagnetic bcc Fe, fcc Al and diamond Si.", "r²SCAN puts the magnetic metals Cr, Fe and Co too low in energy beside many of their compounds, so one that has been made can seem unstable, most of all where that element is among its competing phases. In our tests, the formation energies of CoSb, Co₂P, Zr₂Co, HfCo₂, FeGe, FeSi and Cr₃Si lay about 0.1 to 0.2 eV per atom above measured ones, but those of Pt's alloys with Cr or Fe (CrPt₃, FePt, FePt₃ and Fe₃Pt) lay about as far below.", "r²SCAN can give a metal moments that are too large, or that the real one lacks, and can choose the wrong order."], "caution": "Some of these results are doubtful; see the notes after them.", "values": {"formation_energy_eV_per_atom": -0.181, "energy_above_hull_meV_per_atom": 22, "cohesive_energy_eV_per_atom": 4.71, "band_gap_eV": 0.0, "states_at_fermi_level_per_eV_per_atom": 0.62, "unenhanced_sommerfeld_coefficient_mJ_per_K2_per_mol_of_atoms": 1.46, "density_g_per_cm3": 6.9, "volume_Å3_per_atom": 11.73, "magnetic_order": "ferromagnetic", "kind_of_order_is_decided_in_this_method": true, "net_moment_μB_per_formula_unit": 14.41, "dimensions_of_bonding": 3, "is_polar": false, "nearest_neighbours_Å": {"Fe–Fe": 2.46, "Fe–Si": 2.46, "Fe–Al": 2.51}, "neighbours": {"Fe1": "8 Fe at 2.46 Å and 2 Al at 2.68 Å", "Fe2": "8 Fe at 2.51 Å, 2 Si at 2.68 Å and 4 Al at 2.96 Å", "Fe3": "6 Fe at 2.46 to 2.79 Å, 2 Si at 2.46 Å and 2 Al at 2.51 Å", "Al": "14 Fe (8 at 2.51, 2 at 2.68 and 4 at 2.96 Å)", "Si": "10 Fe (8 at 2.46 and 2 at 2.68 Å)"}, "shortest_distances_of_other_pairs_Å": {"Al–Si": 3.99}, "lowest_mixture_of_other_formulas": [{"formula": "Fe3Al", "space_group": "R-3m", "share_of_atoms": 0.5, "formation_energy_eV_per_atom": -0.188, "structure_is_from": "our own calculations"}, {"formula": "Fe3Si", "space_group": "Pm-3n", "share_of_atoms": 0.5, "formation_energy_eV_per_atom": -0.217, "structure_is_from": "our own calculations"}], "energy_above_that_mixture_meV_per_atom": 22}, "measured": ["Measured on Fe3Al0.5Si0.5 (alloy): saturation moment per atom 1.38 μB (10 K, spontaneous magnetisation, vibrating sample magnetometer)."], "structure": {"cell": {"a": 4.186, "c": 5.356}, "sites": [["Fe", "1a", 0, 0, 0], ["Fe", "1d", 0.5, 0.5, 0.5], ["Fe", "4i", 0, 0.5, 0.2398], ["Al", "1b", 0, 0, 0.5], ["Si", "1c", 0.5, 0.5, 0]], "relaxed_in": "r²SCAN", "before_relaxation": {"source": "a calculated one from the Open Quantum Materials Database", "space_group": "P4/mmm", "cell": {"a": 3.997, "c": 5.653}, "sites": [["Fe", "1a", 0, 0, 0], ["Fe", "1d", 0.5, 0.5, 0.5], ["Fe", "4i", 0, 0.5, 0.2415], ["Al", "1b", 0, 0, 0.5], ["Si", "1c", 0.5, 0.5, 0]]}}, "notes_on_the_results": {"notes": ["In a separate calculation of its elastic constants at 0 K, a strain lowered the structure's energy, so it came out mechanically unstable. These values are for it undistorted.", "Another structure of this formula, one built by analogy with a form of Ni₆AlSi, in space group P4/mmm too but with its atoms arranged differently, lies 13 meV per atom below the crystal. That structure has a formation energy of −0.193 eV per atom and 11.8 Å³ per atom, and is listed with 8 atoms in its primitive cell. On its own mesh of k-points, that structure's gap is zero in r²SCAN.", "The Fe₃Si in the mixture lies 15 meV per atom below a measured form, which is in space group Fm-3m (COD 9015475)."]}, "run_times": {"relaxation_and_ground_state": ["The learned potential PET-OMat, first guess at the structure, which DFT may not use (8 atoms): 7 s on 4 vCPUs (Intel Xeon).", "r²SCAN single point, 15 runs: from 8 s (8 atoms, 490 k-points, light settings) to 33 s (16 atoms, 256 k-points, spin-polarised, light settings) on 4 vCPUs (AMD EPYC), summing to 4.2 min.", "r²SCAN single point, 8 runs (16 atoms, spin-polarised): from 12 s (250 k-points, light settings) to 26 s (480 k-points) on 16 vCPUs (AMD EPYC), summing to 2.1 min.", "r²SCAN relaxation, 8 runs (spin-polarised): from 12 s (8 atoms, 400 k-points, 10 steps) to 61 s (16 atoms, 224 k-points, 10 steps) on 16 vCPUs (AMD EPYC), summing to 3.4 min.", "r²SCAN single point with band energies (8 atoms, 972 k-points, bands at 228 k-points, spin-polarised): 14 s on 16 vCPUs (AMD EPYC).", "Together these used 1.8 vCPU-hours."]}}